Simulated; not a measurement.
{"formula": "Ba2ScSb2", "space_group": "Ibam", "property": "orbital make-up of the electronic states", "method": {"name": "r²SCAN+rVV10, with Löwdin's projections of the states", "program": "our DFT code", "known_error": "In our tests on 61 crystals, our DFT code and VASP agreed within 0.05 eV on a centre and 1 point on a share nine times in ten, but another choice of orbitals often changes a share by 10 to 60% of itself, and typically moves a centre by 0.1 eV, or by 0.3 for an early metal's d and 0.7 for a metal's p."}, "notes": ["Our DFT code projects the states on free atoms' orbitals, made orthogonal by Löwdin's method, and our own script averages over energy, so counts and shares are approximate.", "A shell's centre is the mean energy of the middle 80% of its filled states, over all its element's atoms, and its marks are the means around their 10% and 90% points. Its count includes its share of the bonds, so a formally empty shell has one too.", "Energies are from the Fermi level, and states are counted down to −17 eV. A shell may have gaps between its marks, so its centre is a mean and needn't be a level. Weight in a distant band can pull a mark far out, and the centre too.", "Densities of states are of both spins, and are converged to about 5%, except beside narrow peaks and in dips. Those at the Fermi level are averaged over about 0.1 eV, so beside a steep edge they take in its tail.", "The rest of the states lies in shells that aren't named, such as most elements' outer s, or in no orbital, as between the atoms. Most metals' empty p shells aren't projected on, so their neighbours' counts and shares take in part of that weight.", "The empty d shell of Ba is projected on for the shares, and not for the counts.", "The d shells of Ba and Sc are wide enough to take in part of the neighbours' states, so their weight in the filled states and at the Fermi level can be too high.", "These states are calculated without spin–orbit coupling, which would split Ba 5p and Sb 5p.", "The remaining notes are on the crystal's structure and ground state.", "r²SCAN+rVV10 can give a metal moments that are too large, or that the real one lacks, and can choose the wrong order."], "structure": {"cell": {"a": 7.591, "b": 14.367, "c": 6.995}, "sites": [["Ba", "8j", 0.1796, 0.355, 0], ["Sc", "4a", 0, 0, 0.25], ["Sb", "8j", 0.2176, 0.1116, 0]], "relaxed_in": "r²SCAN+rVV10", "starting_structure": "a calculated one from the Alexandria database"}, "values": {"filled_shells": {"Ba 5p": {"electrons_per_atom": 6.0, "centre_eV": -14.64, "lower_mark_eV": -14.8, "upper_mark_eV": -14.5}, "Sc 3d": {"electrons_per_atom": 1.9, "centre_eV": -1.85, "lower_mark_eV": null, "upper_mark_eV": -0.2}, "Sb 5s": {"electrons_per_atom": 1.7, "centre_eV": -9.35, "lower_mark_eV": -9.7, "upper_mark_eV": -9.0}, "Sb 5p": {"electrons_per_atom": 4.6, "centre_eV": -2.51, "lower_mark_eV": -3.5, "upper_mark_eV": -1.9}}, "states_at_the_fermi_level_per_eV_per_atom": 0.29, "mean_states_per_eV_per_atom_in_ranges_from_the_fermi_level": {"−1.5 to 0 eV": 0.15, "−0.3 to 0 eV": 0.32, "0 to 0.3 eV": 0.56, "0 to 1.5 eV": 1.04}, "shares_at_the_fermi_level_percent": {"Sc 3d": 49, "Ba 5d": 40, "Sb 5p": 3, "the rest": 8}, "states_at_the_fermi_level_per_eV_per_atom_of_its_element": {"Ba 5d": 0.29, "Sc 3d": 0.72, "Sb 5s": 0.003, "Sb 5p": 0.023}}, "ground_state": {"method": "r²SCAN+rVV10", "program": "our DFT code", "energy_above_hull_meV_per_atom": 40, "magnetic_order": "antiferromagnetic"}, "notes_on_the_results": {"notes": ["Part of Sc 3d lies far down, among the s bands, which pull its lower mark down to −5.5 eV, so that isn't given as a value.", "Within 1.5 eV of the Fermi level the density of states, per eV and atom and averaged over about 0.1 eV, is highest (1.55) at +0.95 eV. Unaveraged, it is under 0.002, as in a gap or a very light band, from about −1.18 to −0.48 eV."]}, "run_times": {"this_property": ["Our DFT code, r²SCAN+rVV10 single point with density of states, 2 runs (20 atoms, 75 k-points, 450-point k-mesh for the density of states, spin-polarised): 2.0 to 2.4 min each on 16 vCPUs (AMD EPYC).", "Of these, the runs added for the analysis of the shells (methods run: r²SCAN+rVV10) used 39 vCPU-minutes.", "Of these, the runs added for the analysis of the Fermi level (methods run: r²SCAN+rVV10) used 32 vCPU-minutes.", "A calculation may also rest on runs that weren't added for it."]}}